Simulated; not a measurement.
{"formula": "C6H6CdINO3", "space_group": "P-1", "property": "electric field gradients and quadrupole couplings", "method": {"name": "r²SCAN+rVV10", "program": "dft", "known_error": "In our tests on 74 crystals, 83 quadrupole couplings of various elements lay typically 10% from the measured ones, and within 25% four times in five, though small ones can be far off."}, "notes": ["The gradients are for atoms at rest. Vzz is the tensor's principal value of largest size. A coupling is the size of eQVzz/h, for the isotope's tabulated quadrupole moment Q (Stone, IAEA, INDC(NDS)-0833, 2021). A site's number counts its element's sites in the structure's order.", "Spin–orbit coupling is left out, which can move the gradients at and beside I. In our tests it moved some heavy elements' by next to nothing, and Bi's in Bi₂Se₃ by over half.", "Our tests had no ²H, and no ¹⁴N in a molecule. Where water or a CH₃, NH₃ or NH₄ group turns, a measured coupling is an average, and can be far smaller.", "The remaining notes are on the crystal's structure and ground state.", "The gap in r²SCAN+rVV10 is typically 20 to 30% too narrow, by our tests.", "With spin–orbit coupling a gap in r²SCAN+rVV10 is usually too narrow, so it needn't be nearer the real one than the gap without."], "caution": "Some of these results are doubtful; see the notes after them.", "structure": {"cell": {"a": 7.363, "b": 7.991, "c": 8.86, "alpha": 104.05, "beta": 93.16, "gamma": 114.25}, "sites": [["N", "2i", 0.2124, 0.3476, 0.1998], ["H", "2i", 0.1553, 0.2045, 0.3699], ["H", "2i", 0.2699, 0.4706, 0.0179], ["H", "2i", 0.2897, 0.9255, 0.9436], ["H", "2i", 0.3254, 0.2036, 0.8434], ["H", "2i", 0.3631, 0.1194, 0.5264], ["H", "2i", 0.3854, 0.322, 0.6205], ["Cd", "2i", 0.2009, 0.614, 0.361], ["C", "2i", 0.1949, 0.2001, 0.2532], ["C", "2i", 0.2116, 0.8888, 0.2318], ["C", "2i", 0.2234, 0.0462, 0.1651], ["C", "2i", 0.2583, 0.3476, 0.0554], ["C", "2i", 0.2687, 0.0454, 0.0145], ["C", "2i", 0.2873, 0.1987, 0.9592], ["O", "2i", 0.1959, 0.735, 0.1412], ["O", "2i", 0.2191, 0.9169, 0.3809], ["O", "2i", 0.4451, 0.2332, 0.6173], ["I", "2i", 0.245, 0.5766, 0.6741]], "relaxed_in": "r²SCAN+rVV10", "starting_structure": "a measured one from the Crystallography Open Database"}, "values": {"sites": {"N": {"Vzz_1e21_V_per_m2": -6.83, "asymmetry": 0.18, "isotope": "14N", "quadrupole_coupling_size_MHz": 3.38, "highest_NQR_line_MHz": 2.68}, "H1": {"Vzz_1e21_V_per_m2": 2.77, "asymmetry": 0.06, "isotope": "2H", "quadrupole_coupling_size_MHz": 0.191, "highest_NQR_line_MHz": 0.146}, "H2": {"Vzz_1e21_V_per_m2": 2.72, "asymmetry": 0.07, "isotope": "2H", "quadrupole_coupling_size_MHz": 0.188, "highest_NQR_line_MHz": 0.145}, "H3": {"Vzz_1e21_V_per_m2": 2.77, "asymmetry": 0.02, "isotope": "2H", "quadrupole_coupling_size_MHz": 0.192, "highest_NQR_line_MHz": 0.145}, "H4": {"Vzz_1e21_V_per_m2": 2.72, "asymmetry": 0.06, "isotope": "2H", "quadrupole_coupling_size_MHz": 0.188, "highest_NQR_line_MHz": 0.144}, "H5": {"Vzz_1e21_V_per_m2": 3.05, "asymmetry": 0.14, "isotope": "2H", "quadrupole_coupling_size_MHz": 0.21, "highest_NQR_line_MHz": 0.165}, "H6": {"Vzz_1e21_V_per_m2": 3.95, "asymmetry": 0.11, "isotope": "2H", "quadrupole_coupling_size_MHz": 0.273, "highest_NQR_line_MHz": 0.212}, "Cd": {"Vzz_1e21_V_per_m2": -4.72, "asymmetry": 0.66}, "C1": {"Vzz_1e21_V_per_m2": 3.16, "asymmetry": 0.7}, "C2": {"Vzz_1e21_V_per_m2": 3.61, "asymmetry": 0.32}, "C3": {"Vzz_1e21_V_per_m2": 2.46, "asymmetry": 0.42}, "C4": {"Vzz_1e21_V_per_m2": 3.4, "asymmetry": 0.82}, "C5": {"Vzz_1e21_V_per_m2": 4.28, "asymmetry": 0.08}, "C6": {"Vzz_1e21_V_per_m2": 3.33, "asymmetry": 0.12}, "O1": {"Vzz_1e21_V_per_m2": -11.5, "asymmetry": 0.51, "isotope": "17O", "quadrupole_coupling_size_MHz": 7.14, "highest_NQR_line_MHz": 2.05}, "O2": {"Vzz_1e21_V_per_m2": 9.99, "asymmetry": 0.93, "isotope": "17O", "quadrupole_coupling_size_MHz": 6.19, "highest_NQR_line_MHz": 1.66}, "O3": {"Vzz_1e21_V_per_m2": -13.4, "asymmetry": 0.8, "isotope": "17O", "quadrupole_coupling_size_MHz": 8.3, "highest_NQR_line_MHz": 2.27}, "I": {"Vzz_1e21_V_per_m2": -16.7, "asymmetry": 0.69, "Vzz_axis": "at 29° to the line to its nearest atom, an H", "isotope": "127I", "quadrupole_coupling_size_MHz": 278, "highest_NQR_line_MHz": 77.3}}}, "ground_state": {"method": "r²SCAN+rVV10", "program": "dft", "energy_above_hull_meV_per_atom": 163, "magnetic_order": "none"}, "notes_on_the_results": {"notes": ["By Löwdin's projections, I's p orbital along the axis of Vzz holds 1.92 electrons, and the two across it 1.83 each on average. These counts move charge from anions to cations, so they compare only between sites with like neighbours, and to about 0.03 electron. In our tests an imbalance of under 0.2 electron followed the gradient poorly.", "Where the asymmetry is near 1, Vzz's sign and axis say little."]}, "run_times": {"this_property": ["r²SCAN+rVV10 single point with electric field gradients (36 atoms, 96 k-points): 17 s on 16 vCPUs (AMD EPYC).", "r²SCAN+rVV10 single point (36 atoms, 96 k-points): 35 s on 16 vCPUs (AMD EPYC).", "Together these used 14 vCPU-minutes."]}}